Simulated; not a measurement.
{"formula": "RbSbSe2", "space_group": "P-1", "property": "refractive index and optical absorption", "method": {"name": "r²SCAN+rVV10 by independent particles, moved to HSE06's gap, without excitons, local fields, phonons or spin–orbit coupling", "program": "dft", "known_error": "In our tests on 54 crystals with direct gaps over 1.2 eV, it missed the refractive index measured below the gap by 3% on average, while Abbe numbers were about a quarter too high, and absorption near the edge was often only half the measured."}, "notes": ["Local fields, which are strong in a molecule or a molecular ion, would lower the index most along its bonds, and can halve the birefringence. If p, d or f levels of Sb form a band edge, spin–orbit coupling mixes them, which can brighten a weak or forbidden transition, though not one that parity forbids, and can shrink the spread between polarisations.", "The onsets share the error of HSE06's gap. In our tests on 150 semiconductors to which it gave 1 to 4 eV, HSE06 missed the measured gap by 0.3 eV on average, and was up to about 1 eV too narrow in ionic ones.", "Coordinates of k are in the reciprocal axes of the conventional cell.", "The remaining notes are on the crystal's structure and ground state.", "The gap in r²SCAN+rVV10 is typically 20 to 30% too narrow, by our tests."], "values": {"refractive_index_at_long_wavelengths": 2.6, "electronic_permittivity": 6.74, "refractive_index_at_589_nm": 2.98, "refractive_index_at_589_nm_by_polarisation": {"at 15° from a": 2.63, "at 23° from b": 2.69, "at 14° from c": 3.54}, "birefringence_at_long_wavelengths": 0.556, "birefringence_at_589_nm": 0.909, "abbe_number": null, "onset_of_direct_absorption_at_1_per_μm_eV": 2.35, "onset_above_band_gap_eV": 0.16, "onset_of_direct_absorption_at_10_per_μm_eV": 2.63, "direct_absorption_at_589_nm_per_μm": 0, "efficiency_of_an_ideal_solar_cell_0.5_μm_thick_by_direct_absorption_percent": 14.5}, "structure": {"cell": {"a": 6.632, "b": 6.69, "c": 12.632, "alpha": 101.14, "beta": 99.34, "gamma": 104.26}, "sites": [["Rb", "2i", 0.173, 0.4386, 0.348], ["Rb", "2i", 0.2152, 0.8919, 0.0784], ["Sb", "2i", 0.2787, 0.9845, 0.5845], ["Sb", "2i", 0.3003, 0.4121, 0.8478], ["Se", "2i", 0.2523, 0.0107, 0.818], ["Se", "2i", 0.2846, 0.3795, 0.6231], ["Se", "2i", 0.2979, 0.4218, 0.0925], ["Se", "2i", 0.3225, 0.9815, 0.3646]], "relaxed_in": "r²SCAN+rVV10", "starting_structure": "a calculated one from the Open Quantum Materials Database"}, "ground_state": {"method": "r²SCAN+rVV10", "program": "dft", "energy_above_hull_meV_per_atom": 0, "magnetic_order": "none"}, "notes_on_the_results": {"notes": ["Every transition is moved up by 0.47 eV, which makes the least direct gap 2.28 eV, as in HSE06. The band gap in HSE06 is 2.19 eV, and without phonons nothing is absorbed between the two.", "The transition across r²SCAN+rVV10's least direct gap, at a point near k = (0.06, 0.49, −0.12), is weak: its Kane energy 2|p|²/m is 0.05 eV, as a mean over polarisations. The first transition at that point whose mean Kane energy is 1 eV or more lies 1.11 eV higher.", "Some polarisation reaches 1 per μm at 2.30 eV, and at 2.44 eV all of them do, a spread of 0.14 eV. The first polarisation lies at 22° from b and the last nearly perpendicular to the bc plane, 72° apart.", "Up to 9 eV, the mean ε₂, smoothed, has peaks of 9.6 at 3.5 eV and 8.6 at 4.7 eV.", "The mean index rises by 0.5795 from 656 to 486 nm, for an Abbe number of 3.4, which doesn't count, since the crystal absorbs at or near those wavelengths.", "Sunlight (AM1.5G) offers 10.8 mA/cm² above the band gap of 2.19 eV, of which a film 500 nm thick on a mirror, with no reflection at its front, absorbs 8.3 by direct transitions. With only the radiative loss of a perfect absorber with that gap, a film's efficiency would be 14.5%."]}, "run_times": {"this_property": ["HSE06 single point with band energies (16 atoms, 24 k-points, bands at 8 k-points): 54 s on 32 vCPUs (Intel Xeon).", "r²SCAN+rVV10 single point with independent-particle optics, 2 runs (16 atoms, 40 k-points): 29 s (1 k-point for the optics, 32 empty bands) and 28 min (90 empty bands) on 16 vCPUs.", "Together these used 8.0 vCPU-hours."]}}